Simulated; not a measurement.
{"formula": "ZrS4Cl6", "space_group": "P-1", "property": "relaxed structure and formation energy", "method": {"name": "r²SCAN+rVV10", "program": "dft", "known_error": "On crystals of molecules or chains in our tests, it missed measured formation enthalpies by 0.07 eV per atom and volumes by 3% on average. Its competing phases and elements may have used any of our builds. Put on one zero, their energies agreed within 0.13 meV per atom in nine of ten, but about one magnetic run in fifty ended in another state."}, "notes": ["A learned potential took the relaxation's first steps, and DFT finished it. No distortion of lower symmetry was looked for, except any that an order of spins or orbitals brings, so the crystal may be unstable against one.", "The hull is built from a list of measured and predicted phases of these elements, in the same method. Most of those were relaxed by a learned potential and then loosely by DFT, which in a few left the potential's cell as it was.", "In our tests the cohesive energies of 22 transition metals missed by 0.4 eV per atom on average, and a compound carries its elements' errors in proportion.", "The cohesive energy is relative to free atoms, and not to free molecules.", "A label such as S1 counts that element's sites, in the structure's order.", "Our list of phases has no other structure of this formula, so none was compared."], "caution": "Some of these results are doubtful; see the notes after them.", "values": {"formation_energy_eV_per_atom": -1.079, "energy_above_hull_meV_per_atom": 1, "cohesive_energy_eV_per_atom": 3.46, "band_gap_eV": 1.57, "gap_is_direct": false, "least_direct_gap_eV": 1.59, "density_g_per_cm3": 2.55, "volume_Å3_per_atom": 25.6, "magnetic_order": "none", "dimensions_of_bonding": 0, "is_polar": false, "nearest_neighbours_Å": {"S–S": 2.03, "Zr–Cl": 2.43}, "neighbours": {"Zr": "6 Cl (2 at 2.43 and 4 at 2.50 Å) [ZrCl₆ octahedron]", "S1": "2 S at 2.03 Å (90° apart)", "S2": "2 S at 2.03 Å (90° apart)", "Cl1": "1 Zr at 2.50 Å", "Cl2": "1 Zr at 2.43 Å", "Cl3": "1 Zr at 2.50 Å"}, "lowest_mixture_of_other_formulas": [{"formula": "ZrCl4", "space_group": "P2/c", "share_of_atoms": 0.455, "formation_energy_eV_per_atom": -2.161, "structure_is_from": "the Materials Project"}, {"formula": "S2Cl2", "space_group": "Fdd2", "share_of_atoms": 0.364, "formation_energy_eV_per_atom": -0.269, "structure_is_from": "the Materials Project"}, {"formula": "S", "share_of_atoms": 0.182}], "energy_above_that_mixture_meV_per_atom": 1}, "structure": {"cell": {"a": 6.996, "b": 7.045, "c": 7.594, "alpha": 61.96, "beta": 67.53, "gamma": 60.32}, "sites": [["Zr", "1a", 0, 0, 0], ["S", "2i", 0.3424, 0.433, 0.6802], ["S", "2i", 0.3904, 0.7344, 0.4991], ["Cl", "2i", 0.028, 0.1714, 0.2073], ["Cl", "2i", 0.1354, 0.6111, 0.2478], ["Cl", "2i", 0.3981, 0.9427, 0.8275]], "relaxed_in": "r²SCAN+rVV10", "before_relaxation": {"source": "a calculated one from the Open Quantum Materials Database", "space_group": "P-1", "cell": {"a": 7.125, "b": 7.168, "c": 7.704, "alpha": 63.06, "beta": 66.44, "gamma": 60.68}, "sites": [["Zr", "1a", 0, 0, 0], ["S", "2i", 0.3316, 0.4432, 0.6724], ["S", "2i", 0.3942, 0.7306, 0.499], ["Cl", "2i", 0.0217, 0.1572, 0.2216], ["Cl", "2i", 0.1445, 0.6157, 0.2245], ["Cl", "2i", 0.3905, 0.9656, 0.8151]]}}, "notes_on_the_results": {"notes": ["The strongest bonds, judged by their lengths, form separate ZrCl₆ and S₄ groups, and the shortest contact between those is S–Cl at 2.91 Å.", "The formation energy is relative to ω-Zr (lower in r²SCAN+rVV10 than its usual form), orthorhombic S₈ and Cl₂ molecules.", "No moments survive from a start with parallel spins.", "The band gap is indirect, from a point near k = (0.29, 0.32, −0.31) to the zone-boundary point k = (0.5, 0.5, 0). At their nearest, the two edges' k-points lie 0.27 Å⁻¹ apart. The least direct gap lies at the zone-boundary point k = (0.5, 0.5, 0). Here k is in the reciprocal axes of the conventional cell.", "In our tests on crystals of molecules, so narrow a gap in r²SCAN+rVV10 was typically 25 to 40% narrower than HSE06's."]}, "run_times": {"relaxation_and_ground_state": ["The learned potential PET-MAD, first guess at the structure, which DFT may not use (11 atoms): 6 s on 4 vCPUs (AMD EPYC).", "r²SCAN+rVV10 single point (11 atoms, 48 k-points, spin-polarised): 8 s on 16 vCPUs (Intel Xeon).", "r²SCAN+rVV10 relaxation, 2 runs (11 atoms): 15 s (48 k-points, 10 steps) and 18 s (180 k-points, 2 steps) on 16 vCPUs (Intel Xeon).", "r²SCAN+rVV10 single point with band energies, 3 runs (11 atoms, 48 k-points): from 6 s (bands at 15 k-points) to 9 s (bands at 125 k-points) on 16 vCPUs (Intel Xeon), summing to 22 s.", "Together these used 17 vCPU-minutes."]}}